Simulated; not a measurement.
{"formula": "RhPdCu", "space_group": "Pmmn", "property": "band gap", "method": {"name": "HSE06, without phonons or spin–orbit coupling", "program": "dft", "known_error": "In our tests HSE06 closed several narrow gaps, of up to 0.3 eV, and an optical one of 0.75 eV. A zero can also be false where the real crystal has a lower symmetry."}, "structure": {"origin_choice": 2, "cell": {"a": 2.704, "b": 3.736, "c": 8}, "sites": [["Rh", "2a", 0.25, 0.25, 0.0801], ["Pd", "2a", 0.25, 0.25, 0.7374], ["Cu", "2a", 0.25, 0.25, 0.4197]], "relaxed_in": "r²SCAN", "starting_structure": "a calculated one from the Alexandria database"}, "values": {"band_gap_eV": 0.0}, "ground_state": {"method": "r²SCAN", "program": "dft", "energy_above_hull_meV_per_atom": 87, "band_gap_eV": 0.0, "magnetic_order": "none"}, "run_times": {"this_property": ["HSE06 single point with band energies (6 atoms, 216 k-points, bands at 10 k-points): 32 s on 16 vCPUs (Intel Xeon)."]}}